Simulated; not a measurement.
{"formula": "SrMgZn2O4", "space_group": "I-42m", "property": "spin–orbit splittings at the band edges", "method": {"name": "r²SCAN with spin–orbit coupling", "program": "dft", "known_error": "In our tests on 11 semiconductors with no atom heavier than tellurium, r²SCAN's split-off energies were typically 5% under the measured ones (in Carrier and Wei, arXiv:cond-mat/0403409), while its gaps are usually too narrow, and its spin splittings have had only one test against measurement (Sakano et al., arXiv:1205.3005)."}, "notes": ["The bands, and so the gap, were made self-consistent with spin–orbit coupling, with no atom moved.", "Coordinates of k are in the reciprocal axes of the conventional cell.", "The remaining notes are on the crystal's structure and ground state.", "The gap of an oxide of Zn, Cd, In or tetravalent Sn in r²SCAN is often half the real one."], "structure": {"cell": {"a": 5.308, "c": 7.206}, "sites": [["Sr", "2a", 0, 0, 0], ["Mg", "2b", 0, 0, 0.5], ["Zn", "4d", 0, 0.5, 0.25], ["O", "8i", 0.212, 0.212, 0.3421]], "relaxed_in": "r²SCAN", "starting_structure": "a calculated one from the Alexandria database"}, "values": {"r²SCAN_gap_without_the_coupling_eV": 2.0, "r²SCAN_gap_with_the_coupling_eV": 2.0, "valence_top_at": "zone-boundary point k = (0.5, 0, 0.5)", "conduction_bottom_at": "Γ", "valence_spin_splitting_meV": 0, "valence_spin_splitting_coefficient_α_eV_Å": "under 0.05", "conduction_spin_splitting_meV": 0, "conduction_spin_splitting_coefficient_α_eV_Å": "under 0.05"}, "ground_state": {"method": "r²SCAN", "program": "dft", "energy_above_hull_meV_per_atom": 118, "magnetic_order": "none"}, "notes_on_the_results": {"notes": ["Without the coupling, neither edge is a threefold level that lies clear of the other bands, so no split-off energy is given.", "Spins at the valence edge: the band's two branches lie within 1 meV of each other. Near the zone-boundary point k = (0.5, 0, 0.5) they have no splitting that is linear in k, or one with a coefficient under 0.05 eV Å. The fit gives about 0.016, which is too small to be resolved here.", "Spins at the conduction edge: the band's two branches lie within 1 meV of each other. Near Γ they have no splitting that is linear in k, or one with a coefficient under 0.05 eV Å. The fit gives about 0.021, which is too small to be resolved here."]}, "run_times": {"this_property": ["r²SCAN+SOC single point with band energies (8 atoms, 5×5×5 k-mesh, with a search for the band edges over many further k-points): 11 s on 16 vCPUs (AMD EPYC)."]}}